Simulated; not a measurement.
{"step": "Ru(PhEt)(chd)* + O* → Ru(cyclo[CH2CHCHCHCHCH])(PhEt)* + OH*", "abbreviations": {"PhEt": "ethylbenzene, C8H10", "chd": "1,3-cyclohexadiene, C6H8"}, "face": "Ru(10-15)", "about": "Part of a network of reactions for the thermal atomic layer deposition of Ru on itself. The slab was cut from the crystal at rev-vdW-DF2's lattice (a = 2.711, c = 4.276 Å), and is 7.2 Å thick, with its lowest 50% of atoms held. It has narrow (0001) terraces, between steps of both close-packed sorts. In rev-vdW-DF2's tests of this slab with Cl, CO and an adatom, a finer k-mesh than the energies' moved an energy of adsorption by up to 0.01 eV (0.6%), a wider cell (where the site was the same) by 0.01 eV (0.6%), and more held layers by 0.13 eV (7.0%), where the percentages are of those energies' mean size.", "method": "Plane-wave PAW DFT in our DFT code. rev-vdW-DF2 made the structures and vibrations, from starts that learned potentials proposed, and r²SCAN+rVV10, optB88-vdW and RPBE are single points on those structures. optB88-vdW is close kin to rev-vdW-DF2, so their agreement shows little, and RPBE has no dispersion, so it binds large fragments too weakly. A star marks what is adsorbed. Each fragment is alone in its cell on a clean face, where a film that grows is crowded and rough. Energies are electronic, with no zero-point energy unless they say so. The slab is Ru100, with its lowest 50 atoms held, in a cell of 1.69 nm² by 25 Å, with a dipole correction. Its k-mesh is 2×2 shifted for structures and 2×2 shifted for energies, which are extrapolated from a Gaussian smearing of 0.2 eV. Each energy had a search for lower electronic states. rev-vdW-DF2's also tested for a magnet, and the other methods have spin only where it found one. Wavenumbers are with the slab held still, so by the reduced mass the stretch of a bond to one of its atoms is too low, by up to about half where that atom is much the lighter. Reactants and products are each at their lowest found, and apart, from runs that aren't among those timed here. For a metal complex that any cycle doses, a whole silane, H2, O2, O3 and N2O, that is only among the forms in which it lands from the gas. Atoms count as bonded within 1.22 times the sum of their covalent radii plus 0.1 Å, and hollows of different stacking aren't told apart.", "search": "The learned potential PET-MAD began 18 scans and 40 guesses with the bonds half made, and refined the lowest, which it also tried at 24 other places. Another learned potential climbed from 32 copies of the lowest tops. A second search began from a low pose of Ru(PhEt)(chd)* that DFT had relaxed. DFT tried 3 of the lowest paths, and a lower one may exist. Moves between sites and conformers are taken to be faster than the step. One calculator jumped between all these structures, which is the likely cause of any warning on its trajectory's energy.", "known_errors": ["Against 15 barriers of small molecules on Ru, Rh, Ir and NiAl, derived from measurements (three are those of functionals that match molecular beams, one of them RPBE), the mean absolute error was 0.41 eV (46% of the mean size) in rev-vdW-DF2, 0.50 (55%) in r²SCAN+rVV10, 0.35 (39%) in optB88-vdW and 0.16 (18%) in RPBE. On average rev-vdW-DF2 put the 7 from the gas 0.56 eV (77%) too low, the 5 splittings on the surface 0.29 eV (31%) too low and the 3 recombinations 0.28 eV (22%) too high. In rev-vdW-DF2, 29 differences between them of over 0.2 eV (0.87 on average) were 58% off, and 86% had the right sign. So rev-vdW-DF2 missed our pass mark (0.2 eV and 25%, with differences under 50% off and 85% right in sign). RPBE met it. Trends between faces are barely tested. No measured case had a halogen, a precursor or a large ligand, or was on Mo or a silicide.", "In all 26 whole reactions that were checked against tabulated enthalpies (of metal halides, carbonyls and RuO₄), all four methods put the way from the gaseous precursor to the film too far uphill, by a mean 1.6 to 1.9 eV a molecule (47% to 57% of the mean size). Their spread doesn't show this error, and how it's shared among the steps is unknown.", "A random 162 steps were searched again on PET-MAD alone, about three times as hard and from another seed. In rev-vdW-DF2 its top was over 0.1 eV lower (about 14% of a typical barrier) in 24, and that much higher in 11. Only 10 of the lower ones were converged saddles that lead to the products, and those were at most 0.5 eV lower.", "As a test of the program alone, VASP made r²SCAN+rVV10 single points on the same structures for 1099 steps of smaller fragments without spin. Its barriers differed from our DFT code's by a mean 0.004 eV (0.6% of their mean size), and by at most 0.03."], "outcome": "The top is a saddle that was converged on DFT's forces, with a negative curvature along its mode. DFT relaxations from its two sides gave the structures before and after it. Those could stop at 0.05 eV/Å, so either may be a shelf and no true minimum.", "top_above_the_reactants_eV": {"rev-vdW-DF2": 1.47, "r²SCAN+rVV10": 1.54, "optB88-vdW": 1.62, "RPBE": 1.84, "range": "0.37 eV, 23% of their mean size (0.15 eV without RPBE)"}, "reaction_energy_eV": {"rev-vdW-DF2": -0.05, "r²SCAN+rVV10": -0.09, "optB88-vdW": 0.05, "RPBE": 0.37, "range": "0.46 eV, 329% of their mean size (0.14 eV without RPBE)", "signs": "differ"}, "rates": {"about": "By transition-state theory, at kT/h over the highest in free energy of the top and the two sides, with no tunnelling, diffusion or count of equivalent paths. Where two fragments meet, a constant is per site, and is to be multiplied by both coverages. The adsorbate's atoms vibrate harmonically on a rigid slab, with imaginary modes and those under 50 cm⁻¹ raised to that, which understates the entropy of what is loosely bound.", "°C": [200, 300, 400], "forward": {"rev-vdW-DF2_zero_point_change_to_the_top_eV": -0.17, "rev-vdW-DF2_prefactor_over_the_top_at_300_°C_per_s": "4.2e+12", "log10_rate_constant_per_s": {"rev-vdW-DF2": [-1.2, 1.3, 3.0], "r²SCAN+rVV10": [-2.1, 0.6, 2.4], "optB88-vdW": [-2.8, -0.1, 1.9], "RPBE": [-5.2, -2.0, 0.2], "range": [4.0, 3.3, 2.8], "range_without_RPBE": [1.6, 1.4, 1.1]}}, "backward": {"rev-vdW-DF2_zero_point_change_to_the_top_eV": -0.12, "rev-vdW-DF2_prefactor_over_the_top_at_300_°C_per_s": "2.3e+12", "log10_rate_constant_per_s": {"rev-vdW-DF2": [-2.5, 0.1, 1.9], "r²SCAN+rVV10": [-3.7, -0.9, 1.1], "optB88-vdW": [-3.0, -0.3, 1.6], "RPBE": [-2.1, 0.5, 2.2], "range": [1.6, 1.4, 1.1], "range_without_RPBE": [1.2, 1.0, 0.8]}}}, "in_rev-vdW-DF2": {"apart": {"Ru(PhEt)(chd)*": "Ru to 5 Ru; C to 1 Ru (×8); C to 2 Ru", "O*": "O to 2 Ru", "Ru(cyclo[CH2CHCHCHCHCH])(PhEt)*": "Ru to 5 Ru; C to 1 Ru (×9); C to 2 Ru", "OH*": "O to 2 Ru"}, "along_the_path": {"before": {"eV_against_the_top_on_the_structures_mesh": -0.49, "parting_C26–H28_Å": 1.18, "forming_H28–O34_Å": 2.1, "bonded": "Ru to 5 Ru; C to 1 Ru (×8); C to 2 Ru; O to 3 Ru"}, "top": {"eV_against_the_top_on_the_structures_mesh": 0.0, "parting_C26–H28_Å": 1.53, "forming_H28–O34_Å": 1.33, "bonded": "Ru to 5 Ru; C to 1 Ru (×8); C to 2 Ru; O to 3 Ru"}, "after": {"eV_against_the_top_on_the_structures_mesh": -0.62, "parting_C26–H28_Å": 2.67, "forming_H28–O34_Å": 0.98, "bonded": "Ru to 5 Ru; C to 1 Ru (×8); C to 2 Ru; O to 2 Ru"}}, "at_the_top": {"bonds_to_the_slab_Å": {"Ru1–Ru(s)": [2.53, 2.62, 2.64, 2.65, 2.76], "C9–Ru(s)": [2.17], "C10–Ru(s)": [2.29], "C12–Ru(s)": [2.22], "C14–Ru(s)": [2.15], "C16–Ru(s)": [2.31], "C18–Ru(s)": [2.28], "C20–Ru(s)": [2.15], "C22–Ru(s)": [2.42], "C32–Ru(s)": [2.21, 2.34], "O34–Ru(s)": [2.09, 2.14, 2.17]}, "own_bonds_Å": {"C2–C6": 1.53, "C6–C9": 1.5, "C9–C10": 1.43, "C10–C12": 1.45, "C12–C14": 1.43, "Ru1–C16": 2.46, "C14–C16": 1.48, "Ru1–H17": 1.93, "C9–C18": 1.43, "C16–C18": 1.47, "C20–C22": 1.42, "Ru1–C24": 2.12, "C22–C24": 1.45, "Ru1–C26": 2.28, "C24–C26": 1.46, "C26–C29": 1.53, "C20–C32": 1.45, "C29–C32": 1.52, "C32–H33": 1.14}, "bader_charge_e": -1.29, "bader_charges_e": {"Ru1": 0.24, "C2": 0.04, "C6": 0.04, "C9": -0.09, "C10": -0.09, "C12": -0.1, "C14": -0.12, "C16": -0.16, "C18": -0.12, "C20": -0.11, "C22": -0.09, "C24": -0.13, "C26": -0.18, "C29": 0.06, "C32": -0.21, "O34": -0.95}, "work_function_eV": {"clean": 4.87, "with_it": 3.88}, "d_band_centre_of_the_bonded_atoms_when_clean_eV": -1.43, "largest_move_of_a_slab_atom_Å": 0.15, "wavenumbers_cm-1": "1395i 59 85 87 111 120 123 134 139 155 163 197 207 212 234 257 275 289 295 318 327 351 385 402 403 473 476 511 522 532 539 555 574 648 703 713 737 764 786 794 800 816 836 846 854 862 873 890 898 936 937 959 964 982 1011 1025 1039 1040 1073 1087 1106 1116 1148 1157 1164 1189 1231 1235 1260 1273 1274 1304 1312 1343 1352 1361 1366 1380 1392 1412 1424 1429 1434 1443 1449 2501 2517 2530 2860 2946 2958 2964 2980 3002 3013 3021 3027 3039 3057 3058 3076 3086", "structure_Å": "Ru1 0.00 0.00 0.80; C2 -0.73 -5.89 3.93; H3 -0.41 -6.90 4.23; H4 0.12 -5.21 4.06; H5 -1.53 -5.56 4.60; C6 -1.22 -5.89 2.48; H7 -0.33 -6.26 1.87; H8 -2.04 -6.61 2.35; C9 -1.66 -4.53 2.00; C10 -3.04 -4.18 1.85; H11 -3.79 -4.96 2.00; C12 -3.45 -2.79 1.90; H13 -4.46 -2.57 2.25; C14 -2.46 -1.76 1.86; H15 -2.68 -0.79 2.30; C16 -1.07 -2.10 1.51; H17 -0.26 -1.48 2.02; C18 -0.71 -3.53 1.63; H19 0.36 -3.76 1.71; C20 1.79 2.82 2.09; H21 2.70 3.42 2.16; C22 1.82 1.43 2.36; H23 2.79 0.96 2.56; C24 0.63 0.68 2.71; H25 0.76 -0.15 3.41; C26 -0.68 1.31 2.55; H27 -1.44 0.88 3.22; H28 -1.63 1.12 1.36; C29 -0.72 2.83 2.52; H30 -1.65 3.19 2.04; H31 -0.76 3.20 3.57; C32 0.50 3.44 1.85; H33 0.55 4.57 1.99; O34 -2.81 1.42 0.81; Ru(s) 0.65 0.24 -1.63; Ru(s) -0.67 -2.00 -0.76; Ru(s) -2.03 0.42 -0.85; Ru(s) 2.63 -0.24 0.02; Ru(s) 1.35 2.15 0.10; Ru(s) -1.92 -4.30 -0.14; Ru(s) -3.27 -1.92 -0.13; Ru(s) 0.02 4.60 0.03; Ru(s) -3.25 2.71 -0.87; Ru(s) -4.50 0.56 -0.17"}}, "notes": ["Whatever has over nine atoms other than H is in a wider cell than the rest. Each energy is taken against its own cell's clean slab."], "doubts": ["Some of these results are doubtful; see the notes after them."], "notes_on_the_results": {"doubts": ["Ru(PhEt)(chd)* is 0.23 eV higher in rev-vdW-DF2 in the lowest pose found with no bond past the usual limit.", "Ru(PhEt)(chd)* has a ring that lies on the slab, and holds its Ru by only one carbon, so it's well on the way to splitting.", "Ru(cyclo[CH2CHCHCHCHCH])(PhEt)* has a ring that lies on the slab, and holds its Ru by only one carbon, so it's well on the way to splitting."]}, "run_times": ["a search for a fragment's poses with the learned potential PET-MAD (133 atoms): 1,886 s on 16 vCPUs (AMD EPYC).", "a search for a step's saddles with the learned potential PET-MAD, 2 runs (134 atoms): 3,830 to 3,988 s each on 16 vCPUs (AMD EPYC, Intel Xeon).", "rev-vdW-DF2 search for a saddle and its ends in our DFT code, with the learned potential PET-MAD choosing the steps, 3 runs (134 atoms): 2,094 to 6,916 s each on 16 vCPUs (Intel Xeon).", "rev-vdW-DF2 relaxation of a slab in our DFT code (100 atoms): 60 s on 16 vCPUs (AMD EPYC).", "rev-vdW-DF2 single point on a slab in our DFT code, with a search for lower electronic states, 3 runs (100 to 134 atoms): 44 to 1,827 s each on 16 vCPUs (AMD EPYC, Intel Xeon).", "r²SCAN+rVV10 single point on a slab in our DFT code, with a search for lower electronic states, 2 runs (100 to 134 atoms): 226 to 401 s each on 16 vCPUs (AMD EPYC, Intel Xeon).", "optB88-vdW single point on a slab in our DFT code, with a search for lower electronic states, 2 runs (100 to 134 atoms): 54 to 187 s each on 16 vCPUs (AMD EPYC, Intel Xeon).", "RPBE single point on a slab in our DFT code, with a search for lower electronic states, 2 runs (100 to 134 atoms): 59 to 90 s each on 16 vCPUs (Intel Xeon).", "searches for saddles and their ends with a learned potential, and not DFT (134 atoms): 27 s on one shared H100.", "rev-vdW-DF2 force constants of an adsorbate by finite differences in our DFT code, 6 runs (134 atoms): 1,341 to 4,152 s each on 16 vCPUs (AMD EPYC, Intel Xeon)."]}